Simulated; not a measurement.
{"conductor": "Au (fcc)", "boundary": "Σ5 (430)/(100)[001] asymmetric tilt boundary", "disorientation_deg": 36.9, "series": ["The resistance of grain boundaries in Au (fcc): the misorientation of the (310) twin, on other planes through [001]", "The resistance of the Σ5 (430)/(100)[001] asymmetric tilt boundary in cubic conductors"], "method": "Landauer transmission at zero bias between two semi-infinite perfect crystals, from plane-wave PAW DFT in our DFT code, in r²SCAN, PBEsol, LAK (the meta-GGA of Lebeda, Aschebrock and Kümmel) and PBEsol+SOC (with spin–orbit coupling), all on one structure. The junction's potential comes from a slab of 239 atoms, with about 15 Å or more of each crystal, k-points that span 38 Å or more, a Gaussian smearing of 0.1 eV and no search for lower electronic states. Each crystal's potential comes from a bulk run of its own. The plane waves fade out smoothly around 420 eV in r²SCAN, 330 eV in PBEsol, 570 eV in LAK and 330 eV in PBEsol+SOC. The conductance per area, G, is averaged over the electrons' energies at 300 K, with the atoms at rest, and is summed over 480 inequivalent k-points in r²SCAN, which the program refined. With G₁ and G₂ the perfect crystals' ballistic conductances, the specific resistance is 1/G − (1/G₁ + 1/G₂)/2, a formula that takes the arriving electrons' directions to be randomised. 1 fΩ m² is 10⁻¹⁵ Ω m². In r²SCAN, PBEsol, LAK and PBEsol+SOC we left out the program's second self-consistent run, at 300 K and on refined k-points.", "structure_found_by": "The clean boundary is flat, ordered and at 0 K. 2,957 trials on interatomic potentials, ranked by the learned potential PET-MAD, proposed its forms. r²SCAN relaxed the best in a periodic bicrystal, whose boundaries are about 14 Å apart, and this is the lowest that ended soundly, or the simplest that ties with it. It was then set between two perfect crystals at r²SCAN's lattice, which were held at the offset of that bicrystal's grains, and r²SCAN relaxed the 20 Å between them again, in a slab with about 7 Å or more of each.", "tests": "On 15 ordered grain boundaries in 11 conductors, 25 Å of each crystal in the slab changed the resistance by at most 0.5%. Relaxing a region about 10 Å thicker around each of those boundaries changed its resistance by at most 2%. As a second code, SIESTA with TBtrans repeated 200 of our smaller ordered boundaries in PBEsol, on the same structures and by the same formula. Of those, 95 had a guest, and 183 were drawn at random. It gave no result on 2 more. Our DFT code's whole resistance differed from SIESTA's by a median 1.3%, and by at most 20%.", "lab_check": "This method missed its lab check. As a share of what measured polycrystals show for each boundary crossed, which is itself uncertain by up to twofold, the median resistance of clean coincidence boundaries was about 90% in Al, 20% in Cu and 20% in Ni. Against less certain measurements it was about 50% in Au and 80% in Mo. Aluminium's coherent twin resisted 9 times as much as in its one measurement, in each of two programs. Earlier studies by this method missed too, as real boundaries in bulk metals resisted more than the calculated ones.", "results": {"r²SCAN": {"specific_resistance_fOhm_m2": 0.279, "conductance_per_fOhm_m2": 0.7084, "perfect_crystal's_ballistic_conductance_per_fOhm_m2": {"lower grain": 0.898, "upper grain": 0.868}, "percent_of_channels_reflected": {"lower grain": 21.2, "upper grain": 18.4}, "percent_that_must_reflect_for_want_of_a_channel_at_the_same_wavevector_of_this_cell": {"lower grain": 5.0, "upper grain": 2.0}, "program's_estimate_of_the_k_sum's_error_in_the_conductance_percent": 0.4}, "PBEsol": {"specific_resistance_fOhm_m2": 0.296, "conductance_per_fOhm_m2": 0.6986, "perfect_crystal's_ballistic_conductance_per_fOhm_m2": {"lower grain": 0.897, "upper grain": 0.866}, "percent_of_channels_reflected": {"lower grain": 22.1, "upper grain": 19.3}, "percent_that_must_reflect_for_want_of_a_channel_at_the_same_wavevector_of_this_cell": {"lower grain": 5.0, "upper grain": 2.0}, "program's_estimate_of_the_k_sum's_error_in_the_conductance_percent": 0.4}, "LAK": {"specific_resistance_fOhm_m2": 0.26, "conductance_per_fOhm_m2": 0.7195, "perfect_crystal's_ballistic_conductance_per_fOhm_m2": {"lower grain": 0.9, "upper grain": 0.871}, "percent_of_channels_reflected": {"lower grain": 20.1, "upper grain": 17.4}, "percent_that_must_reflect_for_want_of_a_channel_at_the_same_wavevector_of_this_cell": {"lower grain": 5.0, "upper grain": 2.0}, "program's_estimate_of_the_k_sum's_error_in_the_conductance_percent": 0.4}, "PBEsol+SOC": {"specific_resistance_fOhm_m2": 0.322, "conductance_per_fOhm_m2": 0.6852, "perfect_crystal's_ballistic_conductance_per_fOhm_m2": {"lower grain": 0.894, "upper grain": 0.864}, "percent_of_channels_reflected": {"lower grain": 23.4, "upper grain": 20.7}, "percent_that_must_reflect_for_want_of_a_channel_at_the_same_wavevector_of_this_cell": {"lower grain": 5.0, "upper grain": 2.0}, "program's_estimate_of_the_k_sum's_error_in_the_conductance_percent": 0.5}}, "range_across_methods_as_percent_of_their_mean": 21.2, "resistivity_that_one_such_boundary_across_a_line_every_10_nm_would_add_uOhm_cm": {"r²SCAN": 2.79, "PBEsol": 2.96, "LAK": 2.6, "PBEsol+SOC": 3.22}, "copper_calculated_likewise": {"boundary": "Σ5 (430)/(100)[001] asymmetric tilt boundary", "specific_resistance_fOhm_m2": {"r²SCAN": 0.213, "PBEsol": 0.213, "LAK": 0.219}, "this_boundary's_over_that": {"r²SCAN": 1.3, "PBEsol": 1.4, "LAK": 1.2}}, "the_boundary": {"about": "In r²SCAN, for the clean boundary in the periodic bicrystal. A bond joins atoms within 3.52 Å. An atom is disturbed if its neighbours lie, as a root mean square, over a tenth of the shortest bond from their places in either grain.", "lattice_constants_A": [4.124, 4.124, 4.124], "energy_J_m2": 0.388, "excess_volume_A3_per_A2": 0.38, "repeat's_area_A2": 85.1, "the_boundary's_plane_is": "no mirror or glide plane", "disturbed_atoms_per_nm2": 30.6, "net_bonds_missing_per_nm2": 18.8, "shortest_distances_A": {"bicrystal": {"Au–Au": 2.69}, "bulk": {"Au–Au": 2.92}}}, "its_electrons": {"method": "r²SCAN", "percent_reflected_at_0.15_eV_below_the_Fermi_level_at_it_and_0.15_eV_above": [19, 20, 21], "least_and_most_Bader_charge_e": {"between_the_crystals": {"Au": [-0.05, 0.03]}, "in_the_lower_crystal": {"Au": 0.0}}}, "structure": {"repeat_in_the_plane_A": [[8.249, 0.0, 0.0], [2.0622, 10.3112, 0.0]], "lower_crystal": {"fills_the_heights_below_A": 3.305, "vectors_A": [[-4.1245, 0.0, 0.0], [2.0622, -10.3112, 0.0], [0.0, 2.8871, 0.4124]], "atoms_A": [["Au", 4.124, 8.868, 5.986]]}, "atoms_between_A": [["Au", 6.186, 1.859, 3.511], ["Au", 2.062, 1.859, 3.511], ["Au", 6.187, 4.754, 3.92], ["Au", 2.062, 4.754, 3.919], ["Au", 6.186, 7.636, 4.335], ["Au", 2.062, 7.636, 4.334], ["Au", 4.125, 0.214, 4.746], ["Au", 8.25, 0.214, 4.744], ["Au", 4.125, 3.107, 5.153], ["Au", 8.249, 3.107, 5.152], ["Au", 4.124, 5.996, 5.585], ["Au", 8.248, 5.997, 5.583], ["Au", 4.125, 8.881, 5.992], ["Au", 8.249, 8.883, 5.992], ["Au", 2.062, 1.464, 6.392], ["Au", 6.19, 1.464, 6.392], ["Au", 2.061, 4.359, 6.799], ["Au", 6.19, 4.359, 6.8], ["Au", 6.189, 7.243, 7.228], ["Au", 2.062, 7.242, 7.226], ["Au", 2.064, 10.124, 7.627], ["Au", 6.188, 10.128, 7.629], ["Au", 4.127, 2.712, 8.027], ["Au", 8.25, 2.711, 8.038], ["Au", 4.126, 5.604, 8.479], ["Au", 8.252, 5.606, 8.482], ["Au", 4.124, 8.481, 8.886], ["Au", 8.255, 8.483, 8.888], ["Au", 2.05, 1.059, 9.269], ["Au", 6.203, 1.061, 9.27], ["Au", 2.053, 3.964, 9.665], ["Au", 6.201, 3.969, 9.67], ["Au", 6.197, 6.835, 10.136], ["Au", 2.061, 6.831, 10.133], ["Au", 6.194, 9.713, 10.508], ["Au", 2.065, 9.719, 10.548], ["Au", 4.132, 2.306, 10.857], ["Au", 8.249, 2.3, 10.961], ["Au", 4.139, 5.244, 11.381], ["Au", 8.249, 5.22, 11.409], ["Au", 4.095, 8.08, 11.745], ["Au", 8.292, 8.073, 11.758], ["Au", 2.029, 0.591, 12.134], ["Au", 6.232, 0.596, 12.135], ["Au", 2.073, 3.554, 12.484], ["Au", 6.191, 3.578, 12.504], ["Au", 2.058, 6.384, 13.128], ["Au", 6.213, 6.409, 13.175], ["Au", 6.197, 9.333, 13.433], ["Au", 4.132, 1.817, 13.651], ["Au", 2.069, 9.729, 13.834], ["Au", 4.126, 4.629, 14.238], ["Au", 8.268, 4.495, 14.249], ["Au", 4.068, 7.826, 14.491], ["Au", 8.325, 7.822, 14.512], ["Au", 6.792, 1.815, 14.554], ["Au", 1.474, 1.816, 14.552], ["Au", 6.165, 4.005, 16.252], ["Au", 2.112, 4.007, 16.259], ["Au", 6.201, 8.114, 16.334], ["Au", 4.156, 10.129, 16.374], ["Au", 8.245, 10.128, 16.382], ["Au", 4.141, 1.904, 16.401], ["Au", 2.074, 8.123, 16.44], ["Au", 8.257, 5.978, 16.566], ["Au", 4.146, 6.04, 16.579], ["Au", 8.262, 1.948, 16.805], ["Au", 6.207, 10.152, 18.465], ["Au", 8.245, 8.109, 18.48], ["Au", 4.142, 3.961, 18.468], ["Au", 4.16, 8.131, 18.496], ["Au", 6.199, 6.032, 18.532], ["Au", 2.084, 6.038, 18.536], ["Au", 6.132, 1.912, 18.554], ["Au", 2.15, 1.91, 18.55], ["Au", 2.076, 10.118, 18.576], ["Au", 8.269, 4.025, 18.6], ["Au", 8.27, 1.915, 20.575], ["Au", 6.205, 8.107, 20.577], ["Au", 8.254, 10.143, 20.593], ["Au", 4.149, 6.045, 20.579], ["Au", 4.159, 10.153, 20.597], ["Au", 2.105, 3.982, 20.596], ["Au", 2.086, 8.091, 20.592], ["Au", 6.188, 3.977, 20.6], ["Au", 8.266, 6.067, 20.604], ["Au", 4.145, 1.911, 20.605], ["Au", 2.08, 1.913, 22.656], ["Au", 6.211, 10.163, 22.661], ["Au", 8.274, 8.101, 22.662], ["Au", 2.088, 6.037, 22.656], ["Au", 4.15, 3.976, 22.663], ["Au", 6.218, 1.909, 22.655], ["Au", 2.086, 10.165, 22.648], ["Au", 4.15, 8.097, 22.659], ["Au", 6.209, 6.039, 22.657], ["Au", 8.274, 3.976, 22.649]], "upper_crystal": {"fills_the_heights_above_A": 23.691, "vectors_A": [[-2.0622, -2.0622, 0.0], [2.0622, -2.0622, 0.0], [0.0, 2.0622, 2.0622]], "atoms_A": [["Au", 4.152, 10.161, 20.598]]}}, "run_times": ["r²SCAN relaxation between two leads, in our DFT code (161 atoms): 928 s on 32 vCPUs (Intel Xeon).", "r²SCAN transmission in our DFT code (239 atoms): 387 s on one H100.", "PBEsol transmission in our DFT code (239 atoms): 353 s on one H100.", "LAK transmission in our DFT code (239 atoms): 561 s on one H100.", "PBEsol+SOC transmission in our DFT code (239 atoms): 1,968 s on one H100."]}